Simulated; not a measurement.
{"formula": "RbAgNbBr6", "space_group": "P-31c", "property": "magnetic ground state among collinear orders", "method": {"name": "r²SCAN+rVV10", "program": "dft", "known_error": "On insulators without a U in our tests, it told rightly whether a magnet has a net moment or is an antiferromagnet in 124 of 135, missed measured ordered moments by 0.4 μB on average, and gave an order to 9 of 22 that really have none. Its competing phases and elements may have used any of our builds. Put on one zero, their energies agreed within 0.13 meV per atom in nine of ten, but about one magnetic run in fifty ended in another state."}, "notes": ["The moments are spins alone, and a site's is that within a sphere whose radius is about 0.4 of its atom's shortest bond. That holds only a third to three quarters of a 4d or 5d ion's spin.", "Without a U, the gap in r²SCAN+rVV10 of a compound with moments on an open d shell can be several times too narrow."], "caution": "Some of these results are doubtful; see the notes after them.", "structure": {"cell": {"a": 7.238, "c": 13.557}, "sites": [["Rb", "2b", 0, 0, 0], ["Ag", "2c", "1/3", "2/3", 0.25], ["Nb", "2d", "2/3", "1/3", 0.25], ["Br", "12i", 0.027, 0.3979, 0.6382]], "relaxed_in": "r²SCAN+rVV10", "starting_structure": "a calculated one from the Alexandria database"}, "values": {"magnetic_order": "ferromagnetic", "kind_of_order_is_decided_in_this_method": false, "net_moment_μB_per_formula_unit": 1.0, "magnetisation_T": 0.038, "site_moments_μB": {"Nb": 0.71}, "list_of_orders": [{"order": "parallel spins", "energy_meV_per_magnetic_atom": 0}, {"order": "spins opposed in none of the Nb–Nb pairs at 7.24 Å and half at 7.96 Å", "energy_meV_per_magnetic_atom": 0.8}, {"order": "spins opposed in none of the Nb–Nb pairs at 7.24 Å and all at 7.96 Å", "energy_meV_per_magnetic_atom": 1.5}, {"order": "spins opposed in 2/3 of the Nb–Nb pairs at 7.24 Å and 1/3 at 7.96 Å", "energy_meV_per_magnetic_atom": 2.1}]}, "ground_state": {"method": "r²SCAN+rVV10", "program": "dft", "energy_above_hull_meV_per_atom": 80}, "notes_on_the_results": {"notes": ["By their coarse meshes of k-points, the list's energies can be several meV off.", "The magnetic order is undecided, since the lowest states are too close to rank with confidence. One of them has opposed spins and no net moment, and the values are for another.", "This is the lowest state found from 12 collinear starts. The list's distances and energies, per Nb, are from rougher runs with fewer k-points, on the structure relaxed from parallel spins. With the full k-points, and relaxed only where that promised a gain, the best other state lies 0.8 meV per Nb higher. The list leaves out further states, from +2.3 up."]}}